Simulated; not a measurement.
{"formula": "CoCl2", "space_group": "R-3m", "property": "phonon spectrum", "method": {"name": "harmonic phonons by finite displacements in r²SCAN+U+rVV10", "program": "The DFT code for the forces and phonopy 4.13 for the interpolation, with our own scripts for the force constants and sums", "known_error": "In our tests of r²SCAN on magnetic insulators, mostly with a U, the highest optical frequency at Γ, without any longitudinal shift, was typically 1% from the measured one and at worst 35% (17 crystals), and the entropy, which lacks the spins' part, up to 22% too low (4)."}, "notes": ["The force constants are from frozen waves at 8 distinct wavevectors, on a superlattice that is at least 14 Å across.", "The LO–TO splitting is from Born charges and ε∞ found by perturbation theory with PBEsol+U, on the crystal as relaxed in PBEsol+U, with a U of 3.32 eV on Co, so the longitudinal modes and the highest frequency are less sure than the rest.", "The optical frequencies at Γ are without the shift of the longitudinal modes.", "The sums over the modes are given whether or not the crystal survives to each temperature, and leave out anharmonicity, thermal expansion and the spins' part.", "An instability between the calculated wavevectors could be missed, as could a weak one to a uniform strain.", "The Debye temperature is that of a Debye spectrum with the same mean frequency, and can lie far from the usual one, which rests on the sound waves.", "The dispersion's lines are in the reciprocal axes of the conventional cell, and run from Γ up to the wave that doubles the primitive cell. A point with * is interpolated, which is least sure for the lowest branches, and can make a real mode imaginary. At ζ = 0 the longitudinal modes have their shift for that direction.", "Wavevectors q are in the reciprocal axes of the conventional cell.", "The remaining notes are on the crystal's structure and ground state.", "In our tests on five chlorides and bromides, the gap in r²SCAN with a U was up to 1.5 eV too narrow.", "r²SCAN+U+rVV10 can choose the wrong magnetic order, or give one to a crystal that really has none."], "structure": {"cell": {"a": 3.555, "c": 17.174}, "sites": [["Co", "3a", 0, 0, 0], ["Cl", "6c", 0, 0, 0.2559]], "relaxed_in": "r²SCAN+U+rVV10 (U = 2.3 eV on Co)", "starting_structure": "a measured one from the Crystallography Open Database"}, "values": {"has_imaginary_modes": false, "highest_frequency_cm-1": 287, "optical_frequencies_at_gamma_cm-1": [163, 163, 220, 220, 250, 256], "highest_longitudinal_frequency_at_gamma_cm-1": 284, "frequencies_at_zone_boundary_cm-1": {"q = (0, 0, 3/2)": [26, 26, 56, 161, 161, 221, 221, 246, 281], "q = (0, 1/2, 1)": [89, 121, 150, 160, 176, 233, 241, 260, 275], "q = (1/2, 0, 1/2)": [91, 119, 156, 160, 190, 230, 241, 256, 267]}, "dispersion_cm-1": {"(ζ, 0, 0)": {"ζ = 0": [0, 0, 0, 164, 164, 220, 250, 256, 284], "ζ = 3/8*": [81, 104, 153, 164, 192, 227, 233, 250, 279], "ζ = 3/4": [59, 78, 118, 167, 209, 223, 230, 246, 269], "ζ = 9/8*": [43, 47, 70, 164, 177, 221, 240, 247, 271], "ζ = 3/2": [89, 121, 150, 160, 176, 233, 241, 260, 275]}, "(ζ, ζ, 0)": {"ζ = 0": [0, 0, 0, 164, 164, 220, 250, 256, 284], "ζ = 1/6*": [62, 93, 129, 186, 188, 213, 240, 247, 279], "ζ = 1/4": [85, 137, 151, 169, 199, 214, 248, 250, 265], "ζ = 1/3*": [90, 150, 151, 189, 192, 211, 249, 255, 257], "ζ = 1/2": [89, 121, 150, 160, 176, 233, 241, 260, 275]}, "(0, 0, ζ)": {"ζ = 0": [0, 0, 0, 164, 164, 220, 220, 256, 269], "ζ = 3/8*": [10, 10, 21, 163, 163, 220, 220, 254, 271], "ζ = 3/4*": [18, 18, 39, 162, 162, 221, 221, 251, 276], "ζ = 9/8*": [24, 24, 51, 161, 161, 221, 221, 248, 279], "ζ = 3/2": [26, 26, 56, 161, 161, 221, 221, 246, 281]}}, "density_of_states": {"bin_width_cm-1": 20, "percent_of_modes": [0, 1, 3, 5, 7, 4, 5, 8, 11, 9, 7, 11, 18, 9, 1]}, "mean_frequency_cm-1": 183, "mean_frequency_by_element_cm-1": {"Co": 160, "Cl": 195}, "debye_temperature_of_the_mean_frequency_K": 352, "widest_gap_cm-1": 0, "zero_point_energy_meV_per_atom": 34.1, "vibrational_free_energy_meV_per_atom": {"50 K": 34, "100 K": 30, "200 K": 14, "298 K": -14, "600 K": -141, "1000 K": -369}, "vibrational_entropy_J_per_K_mol_atoms": {"50 K": 2.9, "100 K": 9.7, "200 K": 22.4, "298 K": 31.3, "600 K": 48.1, "1000 K": 60.7}, "isochoric_heat_capacity_J_per_K_mol_atoms": {"50 K": 5.7, "100 K": 14.4, "200 K": 21.3, "298 K": 23.2, "600 K": 24.5, "1000 K": 24.8}, "isochoric_specific_heat_at_298_K_J_per_g_K": 0.536, "mean_on_site_force_constant_N_per_m": {"Co": 109, "Cl": 87}, "rms_displacement_along_one_axis_at_298_K_Å": {"Co": 0.116, "Cl": 0.114}, "rms_displacement_along_one_axis_at_0_K_Å": {"Co": 0.049, "Cl": 0.055}, "rms_displacement_by_axis_at_298_K_Å": {"Co": {"c": 0.145, "perpendicular to c": 0.099}, "Cl": {"c": 0.124, "perpendicular to c": 0.109}}}, "measured": ["The measured heat capacity is 26.17 J/(K·mol of atoms), at 298 K (quoted by the CRC Handbook of Chemistry and Physics, 2000).", "The measured standard entropy is 36.39 J/(K·mol of atoms), at 298.15 K, from the measured heat capacity (Chisholm and Stout, The Journal of Chemical Physics, 1962).", "A measured heat capacity is at constant pressure, and so tends to lie above one at constant volume. It also includes any share of the spins and of the conduction electrons.", "A measured entropy includes any share of the spins and of the conduction electrons, and what expansion adds, which a value at a fixed volume leaves out.", "Measured: heat capacity 78.6 J/(mol K) (298 K).", "Measured: heat capacity 78.49 J/(mol K), or 26.16 J/(K·mol of atoms) (298 K).", "Measured: heat capacity 78.51 J/(mol K) (298.15 K, evaluated compilation).", "Measured: standard entropy 109 J/(mol K) (298.15 K, evaluated compilation).", "Measured: standard entropy 25.4 cal/(mol K) (298 K).", "Measured: standard entropy 109.2 J/(mol K) (298.15 K, heat capacity calorimetry)."], "ground_state": {"method": "r²SCAN+U+rVV10", "program": "dft", "energy_above_hull_meV_per_atom": 0, "magnetic_order": "antiferromagnetic"}, "notes_on_the_results": {"notes": ["The zone's boundary is listed only where a wave doubles the cell. The softest mode there has 53% of its kinetic energy on Cl and 47% on Co, and moves the atoms mostly perpendicular to c.", "The spectrum has no gap wider than 6 cm⁻¹.", "The forces are those of its calculated antiferromagnetic order at 0 K."]}, "run_times": {"this_property": ["r²SCAN+U+rVV10 single point, 7 runs (6 atoms, 128 k-points, spin-polarised): 10 to 36 s each on 4 vCPUs (AMD EPYC), summing to 2.7 min.", "r²SCAN+U+rVV10 single point, 21 runs (spin-polarised): from 12 s (12 atoms, 64 k-points) to 28 s (24 atoms, 32 k-points) on 16 vCPUs (AMD EPYC), summing to 7.1 min.", "PBEsol+U single point, 4 runs (6 atoms, spin-polarised): from 4 s to 6 s (both of those: 100 k-points) on 4 vCPUs (AMD EPYC), summing to 20 s.", "PBEsol+U search for the lowest filling of the orbitals, 2 runs (6 atoms, 16 k-points, spin-polarised, light settings): 2 to 7 s each on 4 vCPUs.", "PBEsol+U relaxation, 3 runs (6 atoms, spin-polarised): from 8 s (100 k-points, 2 steps) to 18 s (100 k-points, 9 steps) on 4 vCPUs (AMD EPYC), summing to 37 s.", "PBEsol+U single point with band energies, 2 runs (6 atoms, 289 k-points, spin-polarised): 11 s (bands at 21 k-points) and 12 s (bands at 60 k-points) on 4 vCPUs (AMD EPYC).", "PBEsol+U DFPT permittivity and Born charges with their ground state (6 atoms, 128 k-points, further k-points of its own for the field's response, spin-polarised): 44 s on 4 vCPUs (AMD EPYC).", "phonopy, phonon spectrum and thermal properties from given force constants (3 atoms): 2 s on 4 vCPUs (AMD EPYC).", "phonopy, phonon density of states from given force constants (3 atoms): 3 s on 4 vCPUs (AMD EPYC).", "phonopy, phonon dispersion from given force constants (3 atoms): 2 s on 4 vCPUs (AMD EPYC).", "Together these used 2.2 vCPU-hours."]}}